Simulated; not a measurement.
{"subject": "A step of wet etching: the Si–N bond of Si(NH₂)F₂–NHSiH₃, attacked in water by HF, with 3 further water molecules", "context": "The cluster is a free molecule that stands for one site of silicon nitride, with no lattice to hold it. The etchant is met in dilute HF. Clusters and etchants are crossed systematically, so this needn't be a workable etch, and one step's rate isn't a film's etch rate.", "cluster_smiles": "N[Si:1](F)(F)[NH:2][SiH3]", "etchant_smiles": "[FH:3]", "numbered_atoms": "1 is the centre, 2 leaves it, and 3 or an atom like it attacks. Protons on N, O, S and halogens are free to move, so the names are of the starting forms.", "total_charge": 0, "method": {"search": "A learned potential (OrbMol-v2), with a correction for the solvent that we fitted to DFT, searched at random for the complexes, intermediates and saddles, with protons passing directly or by way of the other molecules. It kept only paths on which the named etchant breaks the named bond, though a water may bind the centre too, and which leave the cluster's other bonds whole. So an attack by another of the molecules, on another bond or on a capping group may be faster. Most of that search ran on a quicker network that we taught to copy the potential, which then refined the lowest. All structures are closed shells, so no path by way of radicals, or of the solid's own electrons and holes, was searched.", "structures_and_vibrations": "B3LYP-D4 in PySCF, in a C-PCM continuum of water with SMD's radii (but at least 2 Å for metals), then converged the lowest candidates, followed each saddle downhill to both its ends by relaxations in short steps, and gave the vibrations, by differences of its forces. Its basis is def2-SVP on H to F, and def2-TZVP on heavier atoms without the main groups' f functions, with diffuse functions on N, chalcogens and halogens. Every structure, vibration and energy here is from DFT or beyond. ", "energies": "Final energies are single points by PySCF, in the def2-TZVPD basis with density fitting, in SMD's continuum of water at 25 °C, with SMD18's radii for Br and I and at least 2 Å for each metal. Elements past Kr have def2's scalar-relativistic core potentials, and there is no other relativity, no spin–orbit coupling and no counterpoise correction. The second continuum is C-PCM, with 1.2 times the van der Waals radii (1.32 Å for H, and at least 2.4 Å for metals) and no surface tensions. The values in a vacuum are on the same structures. There most ions with two or more negative charges don't bind their last electrons, which only the basis holds in. CCSD(T) is a composite estimate of its basis limit in a vacuum, with ωB97M-V's solvation energy added: Hartree–Fock in quadruple zeta, MP2's correlation extrapolated from triple and quadruple zeta (both by PySCF), and Psi4's DLPNO-CCSD(T) less its local MP2 in triple zeta, with its normal cut-offs, but for a tight one on pairs and looser ones on triples. The bases are jun-cc-pV(n+d)Z for H, B to F and Al to Cl, cc-pwCVnZ for the d block, and aug-cc-pwCVnZ less its highest diffuse shell for the heavier p block, with core potentials from Cu on. The d block's outer cores and the heavier p block's d shells are correlated, and other cores are frozen. On 14 small reactions of ours, the local approximation was 0.014 eV (0.6% of their mean size) from canonical CCSD(T) on average, and at most 0.04 eV (3%), and bound every complex a little too weakly.", "charges_and_bond_orders": "Charges, Wiberg's bond orders (both in intrinsic atomic orbitals) and frontier levels are ωB97M-V's in SMD. Atoms are numbered by their lines in that point's own structure, and angles are in degrees.", "free_energies": "A free energy adds to each method's energy the zero-point and thermal terms of a rigid rotor and harmonic oscillator, with Grimme's free-rotor entropy for soft modes, at 1 mol/L. Each state is the lowest arrangement that was found for it, with no symmetry number or entropy of conformers, so values are for one bond. Changes of conformer and of hydrogen bonds, the moves of protons away from an intermediate's centre or within the reactants' and products' complexes, and a metal's uptake of water are all taken to be fast.", "barriers_and_rates": "The barrier is the largest rise in free energy along the path, from the separate reactants, their complex, or any intermediate that is reached before that rise's top. B3LYP-D4, with estimated thermal terms, judges which minima off the path are so reached. But where such a minimum seemed deep enough to raise the barrier, and its way in lay within about 30 kJ/mol of that top, ωB97M-V at 25 °C settles it for all methods. Every method's barrier is along the path that is lowest by ωB97M-V, which needn't be its own lowest. Rates are Eyring's, with no tunnelling or recrossing. The continuum is that of pure water at 25 °C at every temperature, which is a rough stand-in for a hot or concentrated bath, and its own entropy is counted in the energy. Bringing molecules together costs a gas's entropy here, so a barrier from the separate reactants probably grows too fast with temperature, by roughly 15 kJ/mol in 100 K, and these rates give no reliable activation energy."}, "known_errors": "These calculations missed their check against measurements, in every method. On 31 measured rates of molecules in water, ωB97M-V's barriers are 13 kJ/mol (17%) off on average, which is over a hundredfold in rate. It orders 49 of 53 clearly different pairs of molecules' rates rightly, but its differences are about as far off as the measured ones are large. Against 19 etch rates of Si, Ge and their compounds, each taken as one site's barrier, it's 27 kJ/mol (30%) off, and orders only 16 of 21 clear pairs rightly, so it doesn't predict selectivities. Its 22 activation energies are 30 kJ/mol (51%) too low on average. No molecule tested an oxidation, fluoride's attack on Si, or any bond of Si or Ge but Si–O, and nothing tested HfO₂, ZrO₂, a low-k film or any III–V compound but AlN. For Si–N bonds, ωB97M-V's barriers are 38 kJ/mol (40%) too low on average against six etch rates of silicon nitride, and they wrongly make it faster than silica in dilute HF. In our own tests, three new searches in place of the one, with an earlier and less thorough way of following them up, moved 102 barriers by 4 kJ/mol (6%) on average, 13 of them by over 10, and by at most 26. Converging and vibrating the structures again in a triple-zeta basis on every atom moved 21 smaller cases' barriers by 1.2 kJ/mol (1.4%) on average, and by at most 4. The forces leave out the grid's response. Adding it, on a finer grid, moved 34 structures' free energies by 0.3 kJ/mol on average (0.4% of a typical barrier), and by at most 3.", "separate_reactants": {"about": "The zero of every level is the cluster alone at 1 mol/L, and the etchant together with its waters at 1 mol/L, each in the continuum.", "cluster": {"centre": "Si2", "centre's_charge": 1.97, "centre's_neighbours": [{"atoms": "Si2–N5", "group": "NH(Si), which leaves", "length_ang": 1.686, "bond_order": 0.83, "charge": -1.21, "hydrogen_bonds_accepted": 0}, {"atoms": "Si2–N1", "group": "NH₂", "length_ang": 1.676, "bond_order": 0.87, "charge": -1.06, "hydrogen_bonds_accepted": 0, "angle_from_the_leaving_atom": 112}, {"atoms": "Si2–F3", "group": "F", "length_ang": 1.616, "bond_order": 0.62, "charge": -0.59, "hydrogen_bonds_accepted": 0, "angle_from_the_leaving_atom": 107}, {"atoms": "Si2–F4", "group": "F", "length_ang": 1.615, "bond_order": 0.62, "charge": -0.59, "hydrogen_bonds_accepted": 0, "angle_from_the_leaving_atom": 114}], "highest_filled_eV": -10.246, "lowest_empty_eV": 0.798}, "etchant_with_its_waters": {"molecules": "HF + 3 H₂O", "highest_filled_eV": -11.694}}, "mechanism": "associative: the centre takes a new group, and the bond breaks afterwards", "lowest_path_found": [{"point": "the reactants' complex", "molecules": "Si₂H₆N₂F₂ + HF + 3 H₂O", "free_energy_at_25_C_kJ_per_mol": {"ωB97M-V": 25.5, "PBE0-D3(BJ)": 20.0, "r²SCAN-D4": 17.8, "LC-ωPBE-D3(BJ)": 25.0, "CCSD(T)": 30.0, "ωB97M-V in C-PCM": 30.9}, "energy_without_thermal_terms_by_ωB97M-V_kJ_per_mol": -28.5, "centre": "Si2", "centre's_charge": 1.96, "centre's_neighbours": [{"atoms": "Si2–N5", "group": "NH(Si), which leaves", "length_ang": 1.681, "bond_order": 0.84, "charge": -1.21, "hydrogen_bonds_accepted": 0}, {"atoms": "Si2–N1", "group": "NH₂", "length_ang": 1.699, "bond_order": 0.82, "charge": -1.03, "hydrogen_bonds_accepted": 1, "angle_from_the_leaving_atom": 113}, {"atoms": "Si2–F3", "group": "F", "length_ang": 1.612, "bond_order": 0.62, "charge": -0.58, "hydrogen_bonds_accepted": 0, "angle_from_the_leaving_atom": 114}, {"atoms": "Si2–F4", "group": "F", "length_ang": 1.611, "bond_order": 0.63, "charge": -0.58, "hydrogen_bonds_accepted": 0, "angle_from_the_leaving_atom": 108}]}, {"point": "saddle 1", "what": "Between the two ends of its descents, Si2–F7 forms, H17 moves from O9 to O8, H18 moves from O10 to O9, H19 moves from O8 to N1 and H23 moves from F7 to O10.", "unstable_mode_per_cm": "169i", "that_mode_mostly_changes": ["Si2–F7", "O10–H23", "F7–H23"], "free_energy_at_25_C_kJ_per_mol": {"ωB97M-V": 38.6, "PBE0-D3(BJ)": 39.8, "r²SCAN-D4": 31.0, "LC-ωPBE-D3(BJ)": 42.0, "CCSD(T)": 47.7, "ωB97M-V in C-PCM": 42.8}, "energy_without_thermal_terms_by_ωB97M-V_kJ_per_mol": -18.8, "centre": "Si2", "centre's_charge": 1.94, "centre's_neighbours": [{"atoms": "Si2–N5", "group": "NH(Si), which leaves", "length_ang": 1.698, "bond_order": 0.81, "charge": -1.2, "hydrogen_bonds_accepted": 0}, {"atoms": "Si2–N1", "group": "NH₂", "length_ang": 1.713, "bond_order": 0.79, "charge": -1.02, "hydrogen_bonds_accepted": 1, "angle_from_the_leaving_atom": 125}, {"atoms": "Si2–F3", "group": "F", "length_ang": 1.618, "bond_order": 0.61, "charge": -0.59, "hydrogen_bonds_accepted": 0, "angle_from_the_leaving_atom": 114}, {"atoms": "Si2–F4", "group": "F", "length_ang": 1.634, "bond_order": 0.59, "charge": -0.61, "hydrogen_bonds_accepted": 0, "angle_from_the_leaving_atom": 102}, {"atoms": "Si2–F7", "group": "F", "length_ang": 2.369, "bond_order": 0.14, "charge": -0.58, "hydrogen_bonds_accepted": 1, "angle_from_the_leaving_atom": 80}], "other_changing_bonds": [{"atoms": "F7–H23", "length_ang": 1.144, "bond_order": 0.4}, {"atoms": "O9–H18", "length_ang": 1.566, "bond_order": 0.17}, {"atoms": "O10–H18", "length_ang": 1.021, "bond_order": 0.66}, {"atoms": "O10–H23", "length_ang": 1.202, "bond_order": 0.42}]}, {"point": "intermediate 1", "what": "an adduct", "molecules": "Si₂H₇N₂F₃ + 3 H₂O", "free_energy_at_25_C_kJ_per_mol": {"ωB97M-V": -47.2, "PBE0-D3(BJ)": -40.0, "r²SCAN-D4": -48.7, "LC-ωPBE-D3(BJ)": -44.2, "CCSD(T)": -47.0, "ωB97M-V in C-PCM": -42.9}, "energy_without_thermal_terms_by_ωB97M-V_kJ_per_mol": -116.1, "centre": "Si2", "centre's_charge": 1.95, "centre's_neighbours": [{"atoms": "Si2–N5", "group": "NH(Si), which leaves", "length_ang": 1.708, "bond_order": 0.8, "charge": -1.19, "hydrogen_bonds_accepted": 0}, {"atoms": "Si2–N1", "group": "NH₃", "length_ang": 1.931, "bond_order": 0.47, "charge": -0.78, "hydrogen_bonds_accepted": 0, "angle_from_the_leaving_atom": 92}, {"atoms": "Si2–F3", "group": "F", "length_ang": 1.639, "bond_order": 0.59, "charge": -0.6, "hydrogen_bonds_accepted": 0, "angle_from_the_leaving_atom": 126}, {"atoms": "Si2–F4", "group": "F", "length_ang": 1.633, "bond_order": 0.59, "charge": -0.6, "hydrogen_bonds_accepted": 0, "angle_from_the_leaving_atom": 122}, {"atoms": "Si2–F7", "group": "F", "length_ang": 1.705, "bond_order": 0.5, "charge": -0.6, "hydrogen_bonds_accepted": 1, "angle_from_the_leaving_atom": 92}]}, {"point": "saddle 2", "what": "Between the two ends of its descents, Si2–O9 forms.", "unstable_mode_per_cm": "82i", "that_mode_mostly_changes": ["Si2–O9"], "free_energy_at_25_C_kJ_per_mol": {"ωB97M-V": -20.0, "PBE0-D3(BJ)": -10.1, "r²SCAN-D4": -20.4, "LC-ωPBE-D3(BJ)": -14.8, "CCSD(T)": -17.7, "ωB97M-V in C-PCM": -17.8}, "energy_without_thermal_terms_by_ωB97M-V_kJ_per_mol": -86.2, "centre": "Si2", "centre's_charge": 1.95, "centre's_neighbours": [{"atoms": "Si2–N5", "group": "NH(Si), which leaves", "length_ang": 1.713, "bond_order": 0.76, "charge": -1.21, "hydrogen_bonds_accepted": 0}, {"atoms": "Si2–N1", "group": "NH₃", "length_ang": 1.903, "bond_order": 0.48, "charge": -0.77, "hydrogen_bonds_accepted": 0, "angle_from_the_leaving_atom": 106}, {"atoms": "Si2–F3", "group": "F", "length_ang": 1.675, "bond_order": 0.53, "charge": -0.62, "hydrogen_bonds_accepted": 0, "angle_from_the_leaving_atom": 98}, {"atoms": "Si2–F4", "group": "F", "length_ang": 1.674, "bond_order": 0.56, "charge": -0.58, "hydrogen_bonds_accepted": 1, "angle_from_the_leaving_atom": 110}, {"atoms": "Si2–F7", "group": "F", "length_ang": 1.669, "bond_order": 0.55, "charge": -0.62, "hydrogen_bonds_accepted": 0, "angle_from_the_leaving_atom": 101}, {"atoms": "Si2–O9", "group": "OH₂", "length_ang": 2.855, "bond_order": 0.07, "charge": -0.8, "hydrogen_bonds_accepted": 0, "angle_from_the_leaving_atom": 174}]}, {"point": "intermediate 2", "what": "an adduct", "molecules": "Si₂H₉N₂OF₃ + 2 H₂O", "free_energy_at_25_C_kJ_per_mol": {"ωB97M-V": -33.0, "PBE0-D3(BJ)": -22.4, "r²SCAN-D4": -35.5, "LC-ωPBE-D3(BJ)": -30.2, "CCSD(T)": -28.0, "ωB97M-V in C-PCM": -28.0}, "energy_without_thermal_terms_by_ωB97M-V_kJ_per_mol": -108.5, "centre": "Si2", "centre's_charge": 1.91, "centre's_neighbours": [{"atoms": "Si2–N5", "group": "NH(Si), which leaves", "length_ang": 1.768, "bond_order": 0.67, "charge": -1.21, "hydrogen_bonds_accepted": 0}, {"atoms": "Si2–N1", "group": "NH₃", "length_ang": 1.939, "bond_order": 0.45, "charge": -0.76, "hydrogen_bonds_accepted": 0, "angle_from_the_leaving_atom": 96}, {"atoms": "Si2–F3", "group": "F", "length_ang": 1.7, "bond_order": 0.52, "charge": -0.64, "hydrogen_bonds_accepted": 0, "angle_from_the_leaving_atom": 176}, {"atoms": "Si2–F4", "group": "F", "length_ang": 1.698, "bond_order": 0.49, "charge": -0.64, "hydrogen_bonds_accepted": 0, "angle_from_the_leaving_atom": 91}, {"atoms": "Si2–F7", "group": "F", "length_ang": 1.72, "bond_order": 0.48, "charge": -0.62, "hydrogen_bonds_accepted": 1, "angle_from_the_leaving_atom": 91}, {"atoms": "Si2–O9", "group": "OH₂", "length_ang": 1.905, "bond_order": 0.4, "charge": -0.69, "hydrogen_bonds_accepted": 0, "angle_from_the_leaving_atom": 92}], "imaginary_modes_counted_as_real_per_cm": ["45i"]}, {"point": "saddle 3", "what": "Between the two ends of its descents, H13 moves from O8 to N5, H19 moves from O10 to O8 and H22 moves from O9 to O10.", "unstable_mode_per_cm": "699i", "that_mode_mostly_changes": ["O8–H19", "O10–H19"], "free_energy_at_25_C_kJ_per_mol": {"ωB97M-V": -12.1, "PBE0-D3(BJ)": -12.8, "r²SCAN-D4": -31.9, "LC-ωPBE-D3(BJ)": -15.4, "CCSD(T)": -0.1, "ωB97M-V in C-PCM": -7.3}, "energy_without_thermal_terms_by_ωB97M-V_kJ_per_mol": -80.4, "centre": "Si2", "centre's_charge": 1.89, "centre's_neighbours": [{"atoms": "Si2–N5", "group": "NH(Si), which leaves", "length_ang": 1.842, "bond_order": 0.59, "charge": -1.12, "hydrogen_bonds_accepted": 1}, {"atoms": "Si2–N1", "group": "NH₃", "length_ang": 1.977, "bond_order": 0.43, "charge": -0.75, "hydrogen_bonds_accepted": 0, "angle_from_the_leaving_atom": 177}, {"atoms": "Si2–F3", "group": "F", "length_ang": 1.717, "bond_order": 0.49, "charge": -0.64, "hydrogen_bonds_accepted": 0, "angle_from_the_leaving_atom": 92}, {"atoms": "Si2–F4", "group": "F", "length_ang": 1.715, "bond_order": 0.49, "charge": -0.66, "hydrogen_bonds_accepted": 0, "angle_from_the_leaving_atom": 94}, {"atoms": "Si2–F7", "group": "F", "length_ang": 1.703, "bond_order": 0.49, "charge": -0.66, "hydrogen_bonds_accepted": 0, "angle_from_the_leaving_atom": 94}, {"atoms": "Si2–O9", "group": "OH", "length_ang": 1.779, "bond_order": 0.53, "charge": -0.86, "hydrogen_bonds_accepted": 1, "angle_from_the_leaving_atom": 94}], "other_changing_bonds": [{"atoms": "N5–H13", "length_ang": 1.559, "bond_order": 0.23}, {"atoms": "O8–H13", "length_ang": 1.065, "bond_order": 0.61}, {"atoms": "O8–H19", "length_ang": 1.249, "bond_order": 0.39}, {"atoms": "O9–H22", "length_ang": 1.449, "bond_order": 0.23}, {"atoms": "O10–H19", "length_ang": 1.173, "bond_order": 0.46}, {"atoms": "O10–H22", "length_ang": 1.055, "bond_order": 0.6}], "other_imaginary_modes_counted_as_real_per_cm": ["22i"]}, {"point": "intermediate 3", "what": "an adduct", "molecules": "Si₂H₉N₂OF₃ + 2 H₂O", "free_energy_at_25_C_kJ_per_mol": {"ωB97M-V": -81.4, "PBE0-D3(BJ)": -71.8, "r²SCAN-D4": -84.0, "LC-ωPBE-D3(BJ)": -81.3, "CCSD(T)": -77.7, "ωB97M-V in C-PCM": -79.2}, "energy_without_thermal_terms_by_ωB97M-V_kJ_per_mol": -160.3, "centre": "Si2", "centre's_charge": 1.92, "centre's_neighbours": [{"atoms": "Si2–N5", "group": "NH₂(Si), which leaves", "length_ang": 1.943, "bond_order": 0.46, "charge": -0.94, "hydrogen_bonds_accepted": 0}, {"atoms": "Si2–N1", "group": "NH₃", "length_ang": 1.939, "bond_order": 0.45, "charge": -0.76, "hydrogen_bonds_accepted": 0, "angle_from_the_leaving_atom": 175}, {"atoms": "Si2–F3", "group": "F", "length_ang": 1.702, "bond_order": 0.51, "charge": -0.65, "hydrogen_bonds_accepted": 0, "angle_from_the_leaving_atom": 88}, {"atoms": "Si2–F4", "group": "F", "length_ang": 1.688, "bond_order": 0.51, "charge": -0.65, "hydrogen_bonds_accepted": 0, "angle_from_the_leaving_atom": 90}, {"atoms": "Si2–F7", "group": "F", "length_ang": 1.708, "bond_order": 0.49, "charge": -0.64, "hydrogen_bonds_accepted": 0, "angle_from_the_leaving_atom": 91}, {"atoms": "Si2–O9", "group": "OH", "length_ang": 1.734, "bond_order": 0.58, "charge": -0.9, "hydrogen_bonds_accepted": 1, "angle_from_the_leaving_atom": 92}]}, {"point": "saddle 4", "what": "Between the two ends of its descents, Si2–N5 breaks.", "unstable_mode_per_cm": "67i", "that_mode_mostly_changes": ["Si2–N5"], "free_energy_at_25_C_kJ_per_mol": {"ωB97M-V": -52.0, "PBE0-D3(BJ)": -42.4, "r²SCAN-D4": -54.9, "LC-ωPBE-D3(BJ)": -46.9, "CCSD(T)": -50.0, "ωB97M-V in C-PCM": -47.3}, "energy_without_thermal_terms_by_ωB97M-V_kJ_per_mol": -121.5, "centre": "Si2", "centre's_charge": 2.0, "centre's_neighbours": [{"atoms": "Si2–N5", "group": "NH₂(Si), which leaves", "length_ang": 3.139, "bond_order": 0.05, "charge": -1.02, "hydrogen_bonds_accepted": 0}, {"atoms": "Si2–N1", "group": "NH₃", "length_ang": 1.917, "bond_order": 0.47, "charge": -0.78, "hydrogen_bonds_accepted": 0, "angle_from_the_leaving_atom": 91}, {"atoms": "Si2–F3", "group": "F", "length_ang": 1.633, "bond_order": 0.59, "charge": -0.61, "hydrogen_bonds_accepted": 0, "angle_from_the_leaving_atom": 177}, {"atoms": "Si2–F4", "group": "F", "length_ang": 1.64, "bond_order": 0.58, "charge": -0.59, "hydrogen_bonds_accepted": 0, "angle_from_the_leaving_atom": 71}, {"atoms": "Si2–F7", "group": "F", "length_ang": 1.672, "bond_order": 0.56, "charge": -0.62, "hydrogen_bonds_accepted": 0, "angle_from_the_leaving_atom": 83}, {"atoms": "Si2–O9", "group": "OH", "length_ang": 1.67, "bond_order": 0.69, "charge": -0.88, "hydrogen_bonds_accepted": 1, "angle_from_the_leaving_atom": 72}]}, {"point": "the products' complex", "molecules": "SiH₄NOF₃ + SiH₅N + 2 H₂O", "free_energy_at_25_C_kJ_per_mol": {"ωB97M-V": -73.0, "PBE0-D3(BJ)": -70.1, "r²SCAN-D4": -80.2, "LC-ωPBE-D3(BJ)": -70.6, "CCSD(T)": -73.7, "ωB97M-V in C-PCM": -72.7}, "energy_without_thermal_terms_by_ωB97M-V_kJ_per_mol": -139.4, "centre": "Si2", "centre's_charge": 2.01, "centre's_neighbours": [{"atoms": "Si2–N5", "group": "NH₂(Si), which leaves", "length_ang": 4.025, "bond_order": 0, "charge": -1.01, "hydrogen_bonds_accepted": 1}, {"atoms": "Si2–N1", "group": "NH₃", "length_ang": 1.95, "bond_order": 0.44, "charge": -0.77, "hydrogen_bonds_accepted": 0}, {"atoms": "Si2–F3", "group": "F", "length_ang": 1.673, "bond_order": 0.55, "charge": -0.63, "hydrogen_bonds_accepted": 0}, {"atoms": "Si2–F4", "group": "F", "length_ang": 1.634, "bond_order": 0.59, "charge": -0.6, "hydrogen_bonds_accepted": 0}, {"atoms": "Si2–F7", "group": "F", "length_ang": 1.633, "bond_order": 0.59, "charge": -0.6, "hydrogen_bonds_accepted": 0}, {"atoms": "Si2–O9", "group": "OH", "length_ang": 1.635, "bond_order": 0.76, "charge": -0.93, "hydrogen_bonds_accepted": 1}]}], "barrier": {"at_25_C_kJ_per_mol": {"ωB97M-V": 38.6, "PBE0-D3(BJ)": 39.8, "r²SCAN-D4": 31.0, "LC-ωPBE-D3(BJ)": 42.0, "CCSD(T)": 47.7, "ωB97M-V in C-PCM": 42.8}, "range_over_the_methods_kJ_per_mol": 16.7, "that_range_as_percent_of_ωB97M-V's_barrier": 43, "by_ωB97M-V_it_runs": "from the separate reactants to saddle 1", "its_parts_by_ωB97M-V_kJ_per_mol": {"energy_in_a_vacuum": -25.0, "the_continuum": 6.2, "zero_point_energy": 4.2, "thermal_enthalpy": -2.2, "minus_T_times_entropy": 55.4}, "the_same_rise_by_the_structures'_B3LYP-D4_kJ_per_mol": 42.1}, "rates": [{"celsius": 25, "barrier_by_ωB97M-V_kJ_per_mol": 38.6, "log10_of_the_rate_per_second_with_1_mol_per_L_of_etchant": {"ωB97M-V": 6.0, "PBE0-D3(BJ)": 5.8, "r²SCAN-D4": 7.4, "LC-ωPBE-D3(BJ)": 5.4, "CCSD(T)": 4.4, "ωB97M-V in C-PCM": 5.3}, "log10_of_the_dilute_rate_constant_from_the_separate_reactants_by_ωB97M-V_L_per_mol_s": 6.0}, {"celsius": 80, "barrier_by_ωB97M-V_kJ_per_mol": 49.3, "log10_of_the_rate_per_second_with_1_mol_per_L_of_etchant": {"ωB97M-V": 5.6, "PBE0-D3(BJ)": 5.4, "r²SCAN-D4": 6.7, "LC-ωPBE-D3(BJ)": 5.1, "CCSD(T)": 4.2, "ωB97M-V in C-PCM": 5.0}}], "another_path": {"mechanism": "associative: the centre takes a new group, and the bond breaks afterwards", "points": ["the reactants' complex", {"point": "saddle 5", "what": "Between the two ends of its descents, Si2–O9 forms.", "unstable_mode_per_cm": "46i", "that_mode_mostly_changes": ["Si2–O9"], "free_energy_at_25_C_kJ_per_mol": {"ωB97M-V": 39.3, "PBE0-D3(BJ)": 35.9, "r²SCAN-D4": 32.3, "LC-ωPBE-D3(BJ)": 38.3, "CCSD(T)": 44.8, "ωB97M-V in C-PCM": 41.6}, "energy_without_thermal_terms_by_ωB97M-V_kJ_per_mol": -12.9, "centre": "Si2", "centre's_charge": 2.0, "centre's_neighbours": [{"atoms": "Si2–N5", "group": "NH(Si), which leaves", "length_ang": 1.67, "bond_order": 0.87, "charge": -1.2, "hydrogen_bonds_accepted": 0}, {"atoms": "Si2–N1", "group": "NH₃", "length_ang": 1.763, "bond_order": 0.65, "charge": -0.89, "hydrogen_bonds_accepted": 0, "angle_from_the_leaving_atom": 116}, {"atoms": "Si2–F3", "group": "F", "length_ang": 1.602, "bond_order": 0.64, "charge": -0.57, "hydrogen_bonds_accepted": 0, "angle_from_the_leaving_atom": 108}, {"atoms": "Si2–F4", "group": "F", "length_ang": 1.598, "bond_order": 0.65, "charge": -0.57, "hydrogen_bonds_accepted": 0, "angle_from_the_leaving_atom": 115}, {"atoms": "Si2–O9", "group": "OH₂", "length_ang": 2.965, "bond_order": 0.05, "charge": -0.81, "hydrogen_bonds_accepted": 0, "angle_from_the_leaving_atom": 79}]}, {"point": "intermediate 4", "what": "an adduct", "molecules": "Si₂H₉N₂OF₂⁺ + F⁻ + 2 H₂O", "free_energy_at_25_C_kJ_per_mol": {"ωB97M-V": 21.4, "PBE0-D3(BJ)": 18.1, "r²SCAN-D4": 11.4, "LC-ωPBE-D3(BJ)": 15.4, "CCSD(T)": 27.9, "ωB97M-V in C-PCM": 26.8}, "energy_without_thermal_terms_by_ωB97M-V_kJ_per_mol": -45.1, "centre": "Si2", "centre's_charge": 1.92, "centre's_neighbours": [{"atoms": "Si2–N5", "group": "NH(Si), which leaves", "length_ang": 1.702, "bond_order": 0.83, "charge": -1.18, "hydrogen_bonds_accepted": 0}, {"atoms": "Si2–N1", "group": "NH₃", "length_ang": 1.837, "bond_order": 0.56, "charge": -0.82, "hydrogen_bonds_accepted": 0, "angle_from_the_leaving_atom": 121}, {"atoms": "Si2–F3", "group": "F", "length_ang": 1.689, "bond_order": 0.51, "charge": -0.62, "hydrogen_bonds_accepted": 0, "angle_from_the_leaving_atom": 92}, {"atoms": "Si2–F4", "group": "F", "length_ang": 1.63, "bond_order": 0.61, "charge": -0.59, "hydrogen_bonds_accepted": 0, "angle_from_the_leaving_atom": 127}, {"atoms": "Si2–O9", "group": "OH₂", "length_ang": 1.843, "bond_order": 0.45, "charge": -0.73, "hydrogen_bonds_accepted": 0, "angle_from_the_leaving_atom": 91}], "imaginary_modes_counted_as_real_per_cm": ["15i"]}, {"point": "saddle 6", "what": "Between the two ends of its descents, H13 moves from O8 to F7 and H21 moves from O9 to O8.", "unstable_mode_per_cm": "474i", "that_mode_mostly_changes": ["O8–H21", "O9–H21"], "free_energy_at_25_C_kJ_per_mol": {"ωB97M-V": 17.4, "PBE0-D3(BJ)": 11.8, "r²SCAN-D4": 3.8, "LC-ωPBE-D3(BJ)": 9.7, "CCSD(T)": 25.7, "ωB97M-V in C-PCM": 28.8}, "energy_without_thermal_terms_by_ωB97M-V_kJ_per_mol": -45.6, "note": "By ωB97M-V, with the thermal terms, it lies under a neighbouring minimum, and so is no barrier from that side.", "centre": "Si2", "centre's_charge": 1.93, "centre's_neighbours": [{"atoms": "Si2–N5", "group": "NH(Si), which leaves", "length_ang": 1.702, "bond_order": 0.83, "charge": -1.18, "hydrogen_bonds_accepted": 0}, {"atoms": "Si2–N1", "group": "NH₃", "length_ang": 1.853, "bond_order": 0.54, "charge": -0.81, "hydrogen_bonds_accepted": 0, "angle_from_the_leaving_atom": 120}, {"atoms": "Si2–F3", "group": "F", "length_ang": 1.691, "bond_order": 0.51, "charge": -0.63, "hydrogen_bonds_accepted": 0, "angle_from_the_leaving_atom": 92}, {"atoms": "Si2–F4", "group": "F", "length_ang": 1.633, "bond_order": 0.61, "charge": -0.59, "hydrogen_bonds_accepted": 0, "angle_from_the_leaving_atom": 129}, {"atoms": "Si2–O9", "group": "OH₂", "length_ang": 1.819, "bond_order": 0.48, "charge": -0.77, "hydrogen_bonds_accepted": 0, "angle_from_the_leaving_atom": 91}], "other_changing_bonds": [{"atoms": "F7–H13", "length_ang": 1.437, "bond_order": 0.2}, {"atoms": "O8–H13", "length_ang": 1.034, "bond_order": 0.64}, {"atoms": "O8–H21", "length_ang": 1.249, "bond_order": 0.38}, {"atoms": "O9–H21", "length_ang": 1.169, "bond_order": 0.46}]}, {"point": "intermediate 5", "what": "an adduct", "molecules": "Si₂H₈N₂OF₂ + HF + 2 H₂O", "free_energy_at_25_C_kJ_per_mol": {"ωB97M-V": -28.6, "PBE0-D3(BJ)": -28.9, "r²SCAN-D4": -33.6, "LC-ωPBE-D3(BJ)": -31.4, "CCSD(T)": -25.3, "ωB97M-V in C-PCM": -24.6}, "energy_without_thermal_terms_by_ωB97M-V_kJ_per_mol": -94.6, "centre": "Si2", "centre's_charge": 1.91, "centre's_neighbours": [{"atoms": "Si2–N5", "group": "NH(Si), which leaves", "length_ang": 1.716, "bond_order": 0.78, "charge": -1.2, "hydrogen_bonds_accepted": 0}, {"atoms": "Si2–N1", "group": "NH₃", "length_ang": 1.958, "bond_order": 0.44, "charge": -0.78, "hydrogen_bonds_accepted": 0, "angle_from_the_leaving_atom": 91}, {"atoms": "Si2–F3", "group": "F", "length_ang": 1.701, "bond_order": 0.51, "charge": -0.63, "hydrogen_bonds_accepted": 0, "angle_from_the_leaving_atom": 92}, {"atoms": "Si2–F4", "group": "F", "length_ang": 1.643, "bond_order": 0.58, "charge": -0.6, "hydrogen_bonds_accepted": 0, "angle_from_the_leaving_atom": 121}, {"atoms": "Si2–O9", "group": "OH", "length_ang": 1.679, "bond_order": 0.68, "charge": -0.89, "hydrogen_bonds_accepted": 1, "angle_from_the_leaving_atom": 124}]}, {"point": "saddle 7", "what": "Between the two ends of its descents, H20 moves from F7 to N5.", "unstable_mode_per_cm": "484i", "that_mode_mostly_changes": ["N5–H20", "F7–H20"], "free_energy_at_25_C_kJ_per_mol": {"ωB97M-V": -3.9, "PBE0-D3(BJ)": -5.8, "r²SCAN-D4": -14.6, "LC-ωPBE-D3(BJ)": -8.0, "CCSD(T)": 0.0, "ωB97M-V in C-PCM": 4.3}, "energy_without_thermal_terms_by_ωB97M-V_kJ_per_mol": -70.1, "centre": "Si2", "centre's_charge": 1.93, "centre's_neighbours": [{"atoms": "Si2–N5", "group": "NH₂(Si), which leaves", "length_ang": 1.796, "bond_order": 0.63, "charge": -1.07, "hydrogen_bonds_accepted": 0}, {"atoms": "Si2–N1", "group": "NH₃", "length_ang": 1.951, "bond_order": 0.46, "charge": -0.79, "hydrogen_bonds_accepted": 0, "angle_from_the_leaving_atom": 90}, {"atoms": "Si2–F3", "group": "F", "length_ang": 1.632, "bond_order": 0.61, "charge": -0.59, "hydrogen_bonds_accepted": 0, "angle_from_the_leaving_atom": 118}, {"atoms": "Si2–F4", "group": "F", "length_ang": 1.68, "bond_order": 0.52, "charge": -0.62, "hydrogen_bonds_accepted": 0, "angle_from_the_leaving_atom": 90}, {"atoms": "Si2–O9", "group": "OH", "length_ang": 1.656, "bond_order": 0.74, "charge": -0.88, "hydrogen_bonds_accepted": 1, "angle_from_the_leaving_atom": 121}], "other_changing_bonds": [{"atoms": "N5–H20", "length_ang": 1.287, "bond_order": 0.43}, {"atoms": "F7–H20", "length_ang": 1.159, "bond_order": 0.39}]}, {"point": "intermediate 6", "what": "an adduct", "molecules": "Si₂H₉N₂OF₂⁺ + F⁻ + 2 H₂O", "free_energy_at_25_C_kJ_per_mol": {"ωB97M-V": -21.6, "PBE0-D3(BJ)": -21.5, "r²SCAN-D4": -31.7, "LC-ωPBE-D3(BJ)": -25.0, "CCSD(T)": -17.1, "ωB97M-V in C-PCM": -16.7}, "energy_without_thermal_terms_by_ωB97M-V_kJ_per_mol": -96.2, "centre": "Si2", "centre's_charge": 1.94, "centre's_neighbours": [{"atoms": "Si2–N5", "group": "NH₂(Si), which leaves", "length_ang": 1.913, "bond_order": 0.5, "charge": -0.95, "hydrogen_bonds_accepted": 0}, {"atoms": "Si2–N1", "group": "NH₃", "length_ang": 1.926, "bond_order": 0.47, "charge": -0.76, "hydrogen_bonds_accepted": 0, "angle_from_the_leaving_atom": 173}, {"atoms": "Si2–F3", "group": "F", "length_ang": 1.632, "bond_order": 0.59, "charge": -0.6, "hydrogen_bonds_accepted": 0, "angle_from_the_leaving_atom": 89}, {"atoms": "Si2–F4", "group": "F", "length_ang": 1.636, "bond_order": 0.58, "charge": -0.59, "hydrogen_bonds_accepted": 0, "angle_from_the_leaving_atom": 88}, {"atoms": "Si2–O9", "group": "OH", "length_ang": 1.616, "bond_order": 0.82, "charge": -0.95, "hydrogen_bonds_accepted": 0, "angle_from_the_leaving_atom": 97}]}, {"point": "saddle 8", "what": "Between the two ends of its descents, Si2–F7 forms.", "unstable_mode_per_cm": "148i", "that_mode_mostly_changes": ["Si2–F7"], "free_energy_at_25_C_kJ_per_mol": {"ωB97M-V": 7.7, "PBE0-D3(BJ)": 11.9, "r²SCAN-D4": 0.2, "LC-ωPBE-D3(BJ)": 7.5, "CCSD(T)": 15.0, "ωB97M-V in C-PCM": 12.0}, "energy_without_thermal_terms_by_ωB97M-V_kJ_per_mol": -70.8, "centre": "Si2", "centre's_charge": 1.94, "centre's_neighbours": [{"atoms": "Si2–N5", "group": "NH₂(Si), which leaves", "length_ang": 1.928, "bond_order": 0.48, "charge": -0.94, "hydrogen_bonds_accepted": 0}, {"atoms": "Si2–N1", "group": "NH₃", "length_ang": 1.91, "bond_order": 0.49, "charge": -0.77, "hydrogen_bonds_accepted": 0, "angle_from_the_leaving_atom": 173}, {"atoms": "Si2–F3", "group": "F", "length_ang": 1.627, "bond_order": 0.59, "charge": -0.6, "hydrogen_bonds_accepted": 0, "angle_from_the_leaving_atom": 92}, {"atoms": "Si2–F4", "group": "F", "length_ang": 1.641, "bond_order": 0.59, "charge": -0.6, "hydrogen_bonds_accepted": 0, "angle_from_the_leaving_atom": 87}, {"atoms": "Si2–F7", "group": "F", "length_ang": 2.654, "bond_order": 0.09, "charge": -0.69, "hydrogen_bonds_accepted": 2, "angle_from_the_leaving_atom": 88}, {"atoms": "Si2–O9", "group": "OH", "length_ang": 1.659, "bond_order": 0.7, "charge": -0.93, "hydrogen_bonds_accepted": 0, "angle_from_the_leaving_atom": 92}]}, "intermediate 3", "saddle 4", "the products' complex"], "barrier_at_25_C_kJ_per_mol": {"ωB97M-V": 39.3, "PBE0-D3(BJ)": 40.8, "r²SCAN-D4": 33.8, "LC-ωPBE-D3(BJ)": 38.9, "CCSD(T)": 44.8, "ωB97M-V in C-PCM": 41.6}}, "net_reaction": {"about": "That bond's reaction with the neutral reagent, between separate molecules in the continuum with no explicit water, each at 1 mol/L but for water, which is pure. Against eight measured equilibria, ωB97M-V's net reactions are 28 kJ/mol (109%) too favourable for the four in which HF replaces a borate's OH, and 6 (47%) off on average for the rest. Against the NBS tables (Wagman et al., J. Phys. Chem. Ref. Data 11, Suppl. 2, 1982), ωB97M-V in SMD hydrates a lone HF 14 kJ/mol (43%) too weakly, and a water 4 kJ/mol (16%) too strongly, which by itself makes the side with HF too high.", "smiles": "F + N[Si](F)(F)N[SiH3] >> N[SiH3] + N[Si](F)(F)F", "free_energy_at_25_C_kJ_per_mol": {"ωB97M-V": -58.0, "PBE0-D3(BJ)": -54.3, "r²SCAN-D4": -63.6, "LC-ωPBE-D3(BJ)": -52.3, "CCSD(T)": -59.2, "ωB97M-V in C-PCM": -59.7}, "energy_without_thermal_terms_by_ωB97M-V_kJ_per_mol": -50.5}, "other_saddles_or_held_points": {"about": "These are the structures' own B3LYP-D4 energies, with no thermal terms, above the reactants' complex. None is on the paths above.", "list": [{"between": ["intermediate 6", "an adduct"], "is_a_saddle": true, "energy_kJ_per_mol": -32.3, "changing_bonds_ang": ["Si–O 2.79"]}, {"between": ["intermediate 1", "an adduct"], "is_a_saddle": true, "energy_kJ_per_mol": -15.5, "changing_bonds_ang": ["N–H 1.61", "O–H 1.22", "O–H 1.20", "O–H 1.05"]}, {"between": ["intermediate 5", "intermediate 3"], "is_a_saddle": true, "energy_kJ_per_mol": -6.0, "changing_bonds_ang": ["Si–F 2.65", "N–H 1.08", "F–H 1.54"]}, {"between": ["intermediate 5", "intermediate 2"], "is_a_saddle": true, "energy_kJ_per_mol": -1.9, "changing_bonds_ang": ["Si–F 2.18", "F–H 1.16", "O–H 1.19", "O–H 1.02", "O–H 1.57"]}, {"between": ["the reactants' complex", "an adduct"], "is_a_saddle": true, "energy_kJ_per_mol": 13.4, "changing_bonds_ang": ["Si–O 2.37"]}, {"between": ["intermediate 5", "an adduct"], "is_a_saddle": true, "energy_kJ_per_mol": 16.6, "changing_bonds_ang": ["N–H 1.61", "F–H 1.44", "F–H 1.33", "O–H 1.03", "O–H 1.23", "O–H 1.19", "O–H 1.04", "O–H 1.07"]}, {"between": ["the reactants' complex", "an adduct"], "is_a_saddle": true, "energy_kJ_per_mol": 20.7, "changing_bonds_ang": ["Si–F 2.32", "F–H 1.13", "O–H 1.22"]}]}, "starts_in_the_search": 9135, "series": ["Si–NHSiH₃, with NH₂ or F on the centre, in which what changes is the number of F groups on the centre", "Si(NH₂)F₂–NHSiH₃ with each etchant"], "structures_ang": {"the separate cluster": ["N 0.248 1.161 1.427", "Si 1.192 0.328 0.321", "F 2.471 -0.463 0.915", "F 1.914 1.456 -0.581", "N 0.290 -0.795 -0.556", "Si -1.391 -0.720 -1.014", "H 0.493 2.091 1.761", "H -0.384 0.680 2.063", "H 0.787 -1.632 -0.867", "H -2.291 -1.127 0.095", "H -1.588 -1.644 -2.155", "H -1.741 0.665 -1.408"], "the reactants' complex": ["N -0.626 -1.580 -1.632", "Si 0.850 -0.807 -1.301", "F 0.697 0.667 -1.933", "F 2.120 -1.388 -2.105", "N 1.234 -0.824 0.336", "Si 2.764 -0.881 1.168", "F -1.226 -0.170 2.057", "O -2.184 2.314 -0.607", "O -0.168 2.293 1.284", "O -2.511 -0.269 0.061", "H -1.027 -1.467 -2.565", "H -0.725 -2.553 -1.334", "H 0.425 -0.714 0.961", "H 3.842 -0.734 0.164", "H 2.837 0.222 2.157", "H 2.938 -2.165 1.892", "H -0.451 1.438 1.670", "H -2.483 0.674 -0.267", "H -1.409 2.417 -0.001", "H -1.827 2.430 -1.500", "H 0.698 2.104 0.890", "H -1.933 -0.771 -0.573", "H -1.836 -0.237 1.178"], "saddle 1": ["N 0.845 1.685 0.305", "Si 1.483 0.112 0.070", "F 0.729 -0.643 -1.146", "F 2.893 0.472 -0.672", "N 1.994 -0.934 1.306", "Si 1.163 -1.857 2.522", "F -0.602 -0.395 1.075", "O -0.730 2.452 -1.917", "O -2.344 0.353 -2.453", "O -2.233 -1.215 -0.398", "H 1.540 2.428 0.392", "H 0.133 1.792 1.025", "H 3.008 -1.051 1.328", "H 2.242 -2.588 3.241", "H 0.232 -2.869 1.970", "H 0.449 -1.028 3.522", "H -1.729 1.121 -2.299", "H -2.291 -0.603 -1.213", "H -0.137 2.189 -1.162", "H -0.129 2.666 -2.646", "H -2.007 -0.093 -3.245", "H -3.106 -1.201 0.030", "H -1.404 -0.794 0.364"], "intermediate 1": ["N -0.971 -2.207 -0.766", "Si -1.207 -0.296 -0.916", "F -1.862 -0.369 0.585", "F -2.319 -0.554 -2.084", "N 0.446 -0.064 -1.274", "Si 1.270 1.423 -1.641", "F -1.502 1.383 -0.950", "O 0.881 -2.212 1.459", "O 1.059 0.424 2.296", "O -0.879 2.323 1.659", "H -0.322 -2.407 0.021", "H -1.853 -2.688 -0.563", "H 1.048 -0.886 -1.303", "H 2.673 1.056 -1.958", "H 1.281 2.374 -0.503", "H 0.685 2.119 -2.814", "H -0.477 3.203 1.615", "H -1.176 2.139 0.747", "H 1.890 0.779 1.945", "H 0.908 -1.271 1.762", "H 0.376 1.092 2.047", "H -0.586 -2.643 -1.610", "H 0.638 -2.720 2.247"], "saddle 2": ["N 1.130 0.229 -1.777", "Si 0.567 -0.325 -0.046", "F 0.294 -1.818 -0.753", "F -0.759 -0.603 0.937", "N 2.004 -0.708 0.804", "Si 2.837 -2.221 0.862", "F 0.428 1.303 0.297", "O -2.970 2.290 -0.309", "O -1.671 0.308 -1.702", "O -2.410 1.237 2.169", "H 1.712 1.072 -1.749", "H 1.656 -0.501 -2.269", "H -1.742 0.605 1.834", "H 4.039 -2.039 1.713", "H 3.272 -2.675 -0.485", "H 2.009 -3.312 1.442", "H 0.297 0.444 -2.340", "H -3.930 2.325 -0.435", "H -2.840 1.984 0.622", "H -2.234 -0.480 -1.688", "H -2.189 1.003 -1.229", "H -1.919 1.837 2.750", "H 2.417 0.045 1.352"], "intermediate 2": ["N 0.512 -1.002 -2.513", "Si -0.526 -0.331 -1.018", "F -1.830 -1.241 -1.619", "F -1.028 0.985 -1.965", "N 0.763 0.647 -0.305", "Si 1.064 2.315 -0.548", "F -0.046 -1.705 -0.100", "O -0.776 0.522 2.726", "O -1.751 0.186 0.345", "O 0.876 -1.626 2.469", "H 1.452 -0.597 -2.529", "H 0.624 -2.020 -2.483", "H 1.362 0.187 0.377", "H -0.079 3.200 -0.185", "H 2.214 2.704 0.315", "H 1.429 2.663 -1.951", "H 0.074 -0.779 -3.413", "H 0.585 -1.773 1.544", "H -1.387 0.335 1.284", "H -2.546 -0.367 0.415", "H -0.171 -0.262 2.789", "H -1.441 0.394 3.420", "H 0.628 -2.433 2.945"], "saddle 3": ["N 0.710 -1.559 -2.317", "Si 0.494 -0.739 -0.531", "F 2.208 -0.638 -0.536", "F 0.565 -2.336 0.090", "N 0.404 0.035 1.139", "Si 1.850 0.404 2.034", "F 0.395 0.754 -1.344", "O -1.062 2.199 0.946", "O -1.269 -0.892 -0.706", "O -2.715 1.130 -0.448", "H 1.238 -2.435 -2.271", "H -0.192 -1.775 -2.749", "H -0.419 1.356 1.047", "H 2.759 -0.746 2.281", "H 1.436 0.915 3.372", "H 2.614 1.480 1.358", "H 1.210 -0.941 -2.961", "H -1.408 2.392 1.833", "H -1.977 1.739 0.232", "H -2.805 1.581 -1.304", "H -1.631 -1.683 -0.283", "H -2.157 0.250 -0.611", "H -0.250 -0.489 1.727"], "intermediate 3": ["N 0.638 -2.529 -1.367", "Si 0.704 -0.898 -0.321", "F 2.088 -1.542 0.432", "F -0.285 -1.618 0.842", "N 0.894 0.672 0.808", "Si 1.522 2.189 0.069", "F 1.704 -0.185 -1.508", "O -3.052 0.326 0.025", "O -0.709 -0.259 -1.098", "O -1.627 1.476 2.056", "H 1.427 -2.600 -2.017", "H 0.666 -3.364 -0.775", "H -0.025 0.881 1.252", "H 2.954 2.012 -0.235", "H 1.350 3.259 1.078", "H 0.718 2.496 -1.129", "H -0.217 -2.589 -1.928", "H -3.504 -0.503 0.242", "H -2.242 1.049 1.409", "H -0.524 0.257 -1.894", "H -2.204 0.054 -0.423", "H -1.775 1.008 2.891", "H 1.501 0.408 1.594"], "saddle 4": ["N 1.579 1.061 -0.601", "Si 1.855 -0.674 0.167", "F 3.474 -0.469 0.107", "F 1.403 -1.272 -1.292", "N -1.238 -1.209 0.171", "Si -1.743 -1.852 -1.347", "F 1.929 -2.222 0.793", "O -1.140 2.158 -0.788", "O 1.217 -0.047 1.578", "O -0.860 1.764 1.918", "H 2.042 1.147 -1.511", "H 0.581 1.298 -0.755", "H -1.531 -0.268 0.426", "H -1.411 -0.872 -2.409", "H -1.032 -3.133 -1.578", "H -3.204 -2.139 -1.462", "H 1.958 1.805 -0.006", "H -1.908 1.664 -1.112", "H -1.266 -1.811 0.992", "H -0.084 1.160 1.848", "H 1.083 -0.704 2.277", "H -0.532 2.546 2.387", "H -1.169 2.069 0.195"], "the products' complex": ["N 0.188 2.307 1.768", "Si -0.023 2.241 -0.169", "F -0.276 2.262 -1.823", "F -1.611 1.981 0.115", "N -0.074 -1.636 0.912", "Si -1.807 -1.554 0.777", "F 0.452 3.803 -0.176", "O 1.096 -2.816 -1.343", "O 1.051 1.007 -0.175", "O 1.677 -0.363 -2.392", "H 1.158 2.493 2.042", "H -0.075 1.421 2.214", "H 1.453 -1.285 -2.104", "H -2.337 -2.929 0.946", "H -2.469 -0.675 1.779", "H -2.132 -1.047 -0.577", "H -0.386 3.036 2.205", "H 0.419 -3.318 -1.822", "H 0.641 -2.483 -0.519", "H 0.289 -2.083 1.757", "H 1.255 0.567 -1.046", "H 1.088 -0.179 -3.139", "H 0.422 -0.749 0.768"], "saddle 5": ["N 0.733 -0.940 -1.873", "Si 1.049 -1.556 -0.252", "F 2.648 -1.625 -0.178", "F 0.586 -3.086 -0.217", "N 0.504 -0.611 1.013", "Si 1.351 0.307 2.236", "F 1.045 1.480 -1.984", "O -0.605 2.683 -0.342", "O -1.855 -1.457 -0.840", "O -2.294 0.792 0.644", "H 1.314 -1.379 -2.597", "H -0.253 -1.108 -2.117", "H 0.037 2.238 -0.959", "H 2.767 -0.119 2.234", "H 0.733 0.041 3.556", "H 1.267 1.762 1.961", "H 0.899 0.241 -1.939", "H -0.063 2.993 0.399", "H -1.716 1.513 0.278", "H -3.183 1.173 0.706", "H -2.294 -2.211 -0.420", "H -2.160 -0.662 -0.339", "H -0.511 -0.467 1.032"], "intermediate 4": ["N -0.771 -0.079 -1.577", "Si -0.457 -1.000 -0.018", "F -1.990 -1.701 -0.120", "F 0.261 -2.434 -0.308", "N -0.798 -0.305 1.498", "Si -2.309 -0.344 2.359", "F -0.773 2.452 -1.118", "O 1.372 2.258 0.173", "O 1.239 -0.279 0.015", "O 2.937 -1.130 -1.780", "H -0.032 -0.222 -2.276", "H -1.656 -0.347 -2.019", "H 0.500 2.448 -0.315", "H -2.708 -1.715 2.760", "H -3.420 0.248 1.573", "H -2.112 0.467 3.587", "H -0.806 0.996 -1.402", "H 1.250 2.581 1.079", "H 3.540 -1.809 -1.437", "H 3.518 -0.422 -2.101", "H 1.345 0.744 0.124", "H 1.914 -0.605 -0.662", "H -0.047 0.199 1.966"], "saddle 6": ["N -0.105 -0.598 -1.800", "Si 0.319 -1.474 -0.223", "F -1.199 -2.217 -0.246", "F 1.044 -2.905 -0.529", "N 0.006 -0.736 1.278", "Si -1.457 -0.822 2.213", "F 0.083 2.060 -1.474", "O 2.205 1.695 -0.284", "O 1.969 -0.709 -0.278", "O -2.013 2.417 0.081", "H 0.545 -0.829 -2.561", "H -1.047 -0.829 -2.135", "H 1.325 1.960 -0.758", "H -1.768 -2.199 2.671", "H -2.633 -0.312 1.465", "H -1.246 0.036 3.406", "H -0.059 0.457 -1.696", "H 2.164 2.051 0.618", "H -1.224 2.272 -0.502", "H -2.420 1.542 0.165", "H 2.124 0.448 -0.247", "H 2.631 -1.112 -0.862", "H 0.760 -0.195 1.699"], "intermediate 5": ["N 1.848 0.290 1.450", "Si 0.689 1.450 0.381", "F -0.241 2.523 -0.556", "F 1.392 2.708 1.170", "N -0.717 0.694 1.012", "Si -2.361 1.040 0.586", "F 1.436 -2.586 0.767", "O 1.070 -1.778 -1.464", "O 1.536 0.892 -0.958", "O -1.586 -1.858 -2.046", "H 2.837 0.493 1.273", "H 1.703 0.427 2.456", "H -0.605 -0.068 1.679", "H -2.776 2.424 0.929", "H -2.633 0.834 -0.861", "H -3.211 0.093 1.353", "H 1.718 -0.717 1.267", "H 1.262 -2.277 -0.203", "H 0.101 -1.808 -1.680", "H 1.294 1.335 -1.786", "H -2.077 -2.331 -1.355", "H 1.285 -0.818 -1.374", "H -1.964 -0.963 -2.040"], "saddle 7": ["N -0.219 0.545 2.033", "Si -1.304 0.235 0.442", "F -2.540 -0.083 1.459", "F -2.278 -0.065 -0.894", "N -0.227 -1.126 -0.020", "Si -0.845 -2.434 -1.084", "F 1.714 -0.204 -1.188", "O 0.402 1.765 -2.637", "O -1.011 1.771 -0.102", "O 2.401 1.275 0.999", "H -0.595 1.316 2.598", "H -0.191 -0.268 2.659", "H 0.246 -1.545 0.789", "H 0.157 -3.520 -0.977", "H -2.160 -2.919 -0.618", "H -0.903 -1.933 -2.469", "H 0.766 0.791 1.803", "H -0.224 1.933 -1.907", "H 0.977 1.069 -2.260", "H 0.786 -0.635 -0.643", "H -0.446 2.365 0.412", "H 2.308 0.756 0.170", "H 3.185 0.911 1.437"], "intermediate 6": ["N -0.035 -0.542 -3.102", "Si 0.186 -0.130 -1.234", "F 1.474 -1.133 -1.231", "F 0.472 1.417 -1.686", "N 0.607 0.372 0.563", "Si 2.122 1.304 0.887", "F -2.336 -0.942 1.335", "O -1.726 1.539 1.837", "O -1.302 -0.684 -0.934", "O -0.076 -1.911 2.231", "H -0.831 -0.042 -3.514", "H -0.212 -1.541 -3.253", "H 0.587 -0.493 1.146", "H 3.151 0.876 -0.079", "H 1.788 2.733 0.727", "H 2.535 1.003 2.273", "H 0.787 -0.300 -3.667", "H -2.276 2.120 1.292", "H -1.714 -0.774 -0.008", "H -0.191 0.929 0.944", "H -2.092 0.623 1.698", "H -0.993 -1.646 1.948", "H 0.075 -2.778 1.827"], "saddle 8": ["N 0.241 -1.529 -1.956", "Si 0.674 -0.102 -0.763", "F 1.843 0.453 -1.749", "F 1.345 -1.243 0.206", "N 1.127 1.173 0.611", "Si 0.634 2.893 0.331", "F -1.382 -0.854 0.737", "O -0.370 0.155 2.863", "O -0.712 0.727 -1.144", "O -1.819 -3.047 -0.526", "H -0.485 -2.158 -1.558", "H 1.050 -2.121 -2.172", "H 2.137 1.111 0.796", "H 1.469 3.714 1.236", "H 0.902 3.243 -1.075", "H -0.790 3.013 0.691", "H -0.124 -1.180 -2.848", "H -0.871 -0.278 2.114", "H -1.426 0.401 -0.556", "H 0.682 0.855 1.503", "H -0.971 0.824 3.223", "H -1.710 -2.254 0.071", "H -1.444 -3.793 -0.034"]}, "run_times": ["search by a learned potential (OrbMol-v2) plus a model of solvation, 3 runs (11 to 23 atoms): 94 to 1,522 s each on 16 vCPUs (AMD EPYC).", "convergence of saddles, with the descents to their ends, by B3LYP-D4 in C-PCM water, in PySCF, 15 runs (23 atoms): 194 to 716 s each on 8 vCPUs (AMD EPYC, Intel Xeon).", "relaxation of the lowest candidates by B3LYP-D4 in C-PCM water, in PySCF, 9 runs (23 atoms): 168 to 471 s each on 8 vCPUs (AMD EPYC).", "vibrations by B3LYP-D4 in C-PCM water, in PySCF, 16 runs (23 atoms): 419 to 1,015 s each on 16 vCPUs (AMD EPYC, Intel Xeon).", "relaxation of the lowest candidates by B3LYP-D4 in C-PCM water, in PySCF, 5 runs (2 to 12 atoms): 12 to 123 s each on 4 vCPUs (AMD EPYC).", "vibrations by B3LYP-D4 in C-PCM water, in PySCF, 5 runs (2 to 12 atoms): 7 to 238 s each on 4 vCPUs (AMD EPYC).", "search by a learned potential (OrbMol-v2) plus a model of solvation, 3 runs (2 to 7 atoms): 11 to 131 s each on 4 vCPUs (AMD EPYC).", "def2-TZVPD single points in PySCF, in four functionals in SMD water, and in ωB97M-V also in C-PCM and a vacuum, 21 runs (2 to 23 atoms): 11 to 791 s each on 4 vCPUs (AMD EPYC, Intel Xeon)."]}